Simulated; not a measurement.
{"formula": "HoIr", "space_group": "Pm-3m", "property": "magnetic ground state among collinear orders", "method": {"name": "r²SCAN", "program": "our DFT code", "known_error": "On metals with no moment on V to Ni or in an f shell in our tests, it told rightly whether a magnet has a net moment or is an antiferromagnet in 4 of 7, gave moments to 7 of 18 that have no magnetic order, and made weak magnets' moments several times too large. Its competing phases and elements may have used one too. Put on one zero, their energies agreed within 0.13 meV per atom in nine of ten, but about one magnetic run in fifty ended in another state."}, "notes": ["The moments are spins alone, and a site's is that within a sphere whose radius is about 0.4 of its atom's shortest bond.", "The values with spin–orbit coupling rest on a further run, with no atom moved and the spins started along c. All the others leave it out. That run, and the one without it on the same k-points, are VASP's in r²SCAN, since our DFT code can't add it with our PAW files that hold 4f electrons in the core. VASP's hold them there too.", "Ho is calculated as trivalent, with its 4f electrons held in the core, so their moment and levels are left out. Its PAW file is pslibrary's, regenerated with an added f projector that was set by agreement with VASP.", "The ground state's values with spin–orbit coupling are our DFT code's without it, plus the changes that VASP finds in r²SCAN, since our DFT code can't add it with our PAW files that hold 4f electrons in the core."], "caution": "Some of these results are doubtful; see the notes after them.", "values": {"magnetic_order_without_4f_moments": "antiferromagnetic", "kind_of_order_is_decided_in_this_method": false, "net_moment_without_4f_moments_μB_per_formula_unit": 0.0, "site_moments_without_4f_moments_μB": {"Ir": [0.19, -0.19]}, "with_spin_orbit": {"sizes_of_spin_moments_without_4f_moments_μB": {"Ir": 0.23}}, "without_it_on_the_same_k_points": {"sizes_of_spin_moments_without_4f_moments_μB": {"Ir": 0.27}}, "list_of_orders": [{"order": "the ground state's order (spins opposed in 1/3 of the Ir–Ir pairs at 3.39 Å)", "energy_meV_per_magnetic_atom": -1.0}, {"order": "parallel spins", "energy_meV_per_magnetic_atom": 0}, {"order": "no moments", "energy_meV_per_magnetic_atom": 6.9}]}, "structure": {"cell": {"a": 3.387}, "sites": [["Ho", "1a", 0, 0, 0], ["Ir", "1b", 0.5, 0.5, 0.5]], "relaxed_in": "r²SCAN", "starting_structure": "a measured one from the Crystallography Open Database"}, "ground_state": {"method": "r²SCAN", "program": "our DFT code", "energy_above_hull_meV_per_atom": 0}, "notes_on_the_results": {"notes": ["By their coarse meshes of k-points, the list's energies can be several meV off.", "The magnetic order is undecided, since the lowest states are too close to rank with confidence. The values are for one of them. Spins are opposed in 1/3 of the Ir–Ir pairs at 3.39 Å and in 2/3 at 4.79 Å. The spins form alternating (100) layers, 3.4 Å apart. DFT often gives a metal weak moments, outside its 4f shells, that the real one lacks, so this one's may not be real.", "This is the lowest state found from five collinear starts. The list's distances and energies, per Ir, are from rougher runs with fewer k-points, on the structure relaxed from parallel spins. With the two compared states relaxed and with the full k-points, this state lies 2.9 meV per Ir below parallel spins.", "In its magnetic order, a distortion strains the crystal by up to 1.0%, which is averaged out in the structure that is given."]}}